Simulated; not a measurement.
{"formula": "Ti(TeO3)2", "space_group": "P2_1/c", "property": "band gap under pressure", "method": {"name": "r²SCAN, from cells of slightly less and more volume with the shape and atoms relaxed, at 0 K", "program": "dft", "known_error": "In our tests of r²SCAN on nine mostly stiff crystals without moments, the gap's dE/d ln V was on average 1.0 eV from the measured one and its dE/dP 7 meV per GPa, though a soft crystal's error per GPa can be many times that."}, "notes": ["The slopes leave out spin–orbit coupling, which can change them.", "The remaining notes are on the crystal's structure and ground state.", "The gap in r²SCAN is typically 20 to 30% too narrow, by our tests."], "caution": "Some of these results are doubtful; see the notes after them.", "values": {"gap_slope_with_pressure_meV_per_GPa": -14.0, "gap_slope_with_log_volume_eV": 0.49, "least_direct_gap_slope_with_log_volume_eV": 1.9, "hydrostatic_bulk_modulus_GPa": 35.2}, "structure": {"cell": {"a": 4.878, "b": 8.441, "c": 7.135, "beta": 110.01}, "sites": [["Ti", "2a", 0, 0, 0], ["Te", "4e", 0.3959, 0.1486, 0.6835], ["O", "4e", 0.1092, 0.0655, 0.7733], ["O", "4e", 0.2851, 0.1379, 0.1847], ["O", "4e", 0.2999, 0.668, 0.5708]], "relaxed_in": "r²SCAN", "starting_structure": "a guess, made by putting other elements into another crystal's structure, and relaxing or resizing it with learned potentials"}, "ground_state": {"method": "r²SCAN", "program": "dft", "energy_above_hull_meV_per_atom": 25, "band_gap_eV": 2.99, "band_gap_with_spin_orbit_eV": 2.98, "magnetic_order": "none"}, "notes_on_the_results": {"notes": ["With 2% less and more volume (steps of 0.02 in ln V), and the shape and atoms relaxed, the pressure changes by +0.76 and −0.65 GPa, which is a bulk modulus of 35.2 GPa. Each 1% of volume changes a by 0.33%, b by 0.10% and c by 0.69%, and the angles too.", "The r²SCAN gap changes by −11 meV when squeezed and by +8 meV when stretched, so dE/d ln V is 0.49 eV and dE/dP is −14.0 meV per GPa.", "The least direct gap changes by −42 meV when squeezed and by +34 meV when stretched, so its dE/d ln V is 1.90 eV and its dE/dP is −54.1 meV per GPa.", "A slope of under 1 eV in the volume is within the method's error, so even its sign is unsure."]}, "run_times": {"this_property": ["r²SCAN relaxation in a fixed cell, 7 runs (18 atoms, 144 k-points): from 10 s (1 step) to 28 s (5 steps) on 16 vCPUs (AMD EPYC), summing to 2.4 min.", "r²SCAN single point with band energies, 3 runs (18 atoms, 40 k-points, bands at 64 k-points): 9 to 13 s each on 16 vCPUs, summing to 32 s.", "Together these used 47 vCPU-minutes."]}}